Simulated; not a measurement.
{"formula": "Sr4Se3S", "space_group": "R-3m", "property": "orbital make-up of the electronic states", "method": {"name": "r²SCAN+rVV10, with Löwdin's projections of the states", "program": "our DFT code", "known_error": "In our tests on 61 crystals, our DFT code and VASP agreed within 0.05 eV on a centre and 1 point on a share nine times in ten, but another choice of orbitals often changes a share by 10 to 60% of itself, and typically moves a centre by 0.1 eV, or by 0.3 for an early metal's d and 0.7 for a metal's p."}, "notes": ["Our DFT code projects the states on free atoms' orbitals, made orthogonal by Löwdin's method, and our own script averages over energy, so counts and shares are approximate.", "A shell's centre is the mean energy of the middle 80% of its filled states, over all its element's atoms, and its marks are the means around their 10% and 90% points. Its count includes its share of the bonds, so a formally empty shell has one too.", "Energies are from the valence-band top, and states are counted down to −17 eV. A shell may have gaps between its marks, so its centre is a mean and needn't be a level. Weight in a distant band can pull a mark far out, and the centre too.", "The shares of the highest filled and the lowest empty state are means over any states that are degenerate with them. Those within 0.3 eV can differ, since a flatter band nearby can outweigh that state.", "The rest of the states lies in shells that aren't named, such as most elements' outer s, or in no orbital, as between the atoms. Most metals' empty p shells aren't projected on, so their neighbours' counts and shares take in part of that weight.", "The empty d shell of Sr is projected on for the shares, and not for the counts.", "The d shell of Sr is wide enough to take in part of the neighbours' states, so its weight in the filled states can be too high.", "These states are calculated without spin–orbit coupling, which would split Se 4p.", "The remaining notes are on the crystal's structure and ground state.", "The gap in r²SCAN+rVV10 is typically 20 to 30% too narrow, by our tests."], "structure": {"cell": {"a": 4.373, "c": 42.869}, "sites": [["Sr", "6c", 0, 0, 0.127], ["Sr", "6c", 0, 0, 0.3757], ["Se", "3a", 0, 0, 0], ["Se", "6c", 0, 0, 0.2486], ["S", "3b", 0, 0, 0.5]], "relaxed_in": "r²SCAN+rVV10", "starting_structure": "a calculated one from the Materials Project"}, "values": {"filled_shells": {"Se 4p": {"electrons_per_atom": 5.5, "centre_eV": -1.14, "lower_mark_eV": -2.1, "upper_mark_eV": -0.5}, "S 3p": {"electrons_per_atom": 5.5, "centre_eV": -1.44, "lower_mark_eV": -2.2, "upper_mark_eV": -0.8}}, "shares_within_0.3_eV_of_the_valence_band_top_percent": {"Se 4p": 82, "S 3p": 10, "Sr 4d": 6, "the rest": 2}, "shares_within_0.3_eV_of_the_conduction_band_bottom_percent": {"Sr 4d": 95, "Se 4p": 2, "the rest": 3}, "shares_of_the_highest_filled_state_percent": {"Se 4p": 87, "S 3p": 10, "Sr 4d": 1, "the rest": 1}, "shares_of_the_lowest_empty_state_percent": {"Sr 4d": 98, "the rest": 2}}, "ground_state": {"method": "r²SCAN+rVV10", "program": "our DFT code", "energy_above_hull_meV_per_atom": 4, "magnetic_order": "none"}, "run_times": {"this_property": ["Our DFT code, r²SCAN+rVV10 single point with density of states, 2 runs (8 atoms, 7×7×7 k-mesh, 15×15×15 k-mesh for the density of states): 29 to 34 s each on 16 vCPUs (AMD EPYC).", "Of these, the runs added for the analysis of the shells (methods run: r²SCAN+rVV10) used 9.1 vCPU-minutes.", "Of these, the runs added for the analysis of the band edges (methods run: r²SCAN+rVV10) used 7.7 vCPU-minutes.", "A calculation may also rest on runs that weren't added for it."]}}